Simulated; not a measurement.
{"formula": "CaBi2O4", "space_group": "Fdd2", "property": "lattice thermal conductivity", "of": {"temperature_K": 300}, "method": {"name": "harmonic phonons by finite displacements in r²SCAN", "program": "Our DFT code for the forces and phonopy 4.13 for the interpolation, with our own scripts for the force constants and sums", "known_error": "In our tests of r²SCAN, 11 of 136 crystals with a measured structure had an imaginary mode, and in 7 crystals whose lowest mode was at 20i to 73i cm⁻¹, VASP's lay within 9 cm⁻¹ of it."}, "notes": ["Wavevectors q are in the reciprocal axes of the conventional cell.", "The vibrations are calculated without spin–orbit coupling, which can shift them with such heavy atoms.", "The remaining notes are on the crystal's structure and ground state.", "The gap in r²SCAN is typically 20 to 30% too narrow, by our tests.", "With spin–orbit coupling a gap in r²SCAN is usually too narrow, so it needn't be nearer the real one than the gap without."], "caution": "Some of these results are doubtful; see the notes after them.", "structure": {"cell": {"a": 11.526, "b": 12.029, "c": 6.681}, "sites": [["Ca", "8a", 0, 0, 0], ["Bi", "16b", 0.0487, 0.2417, 0.7488], ["O", "16b", 0.1299, 0.1657, 0.4911], ["O", "16b", 0.1167, 0.4059, 0.2422]], "relaxed_in": "r²SCAN", "starting_structure": "a calculated one from the Alexandria database"}, "values": {"conductivity_W_per_m_K": null}, "ground_state": {"method": "r²SCAN", "program": "our DFT code", "energy_above_hull_meV_per_atom": 135, "magnetic_order": "none"}, "notes_on_the_results": {"notes": ["No conductivity was calculated, since the Boltzmann equation needs every phonon to be real.", "There are imaginary modes at 2 of the 5 wavevectors that were calculated. The lowest calculated mode is 116i cm⁻¹ at the zone-boundary point q = (1, 0, 0). It has 83% of its kinetic energy on O and 16% on Bi. O moves furthest. So the crystal would distort at 0 K, unless zero-point motion prevents it. Heat can make such a structure stable, which harmonic phonons can't show.", "The remaining notes are on the crystal's structure and ground state.", "The crystal lies 135 meV per atom above another structure of this formula, one from the Materials Project in space group C2/c."]}, "run_times": {"this_property": ["Our DFT code, r²SCAN single point (14 atoms, 128 k-points): 14 s on 4 vCPUs (AMD EPYC).", "Our DFT code, r²SCAN single point, 97 runs: from 6 s (14 atoms, 128 k-points) to 93 s (28 atoms, 64 k-points) on 16 vCPUs, summing to 27 min.", "Our DFT code, r²SCAN DFPT permittivity and Born charges with their ground state (14 atoms, 4×4×4 k-mesh, further k-points of its own for the field's response): 50 s on 16 vCPUs (Intel Xeon).", "phonopy, phonon spectrum and thermal properties from given force constants (14 atoms): 11 s on 4 vCPUs (Intel Xeon).", "phonopy, phonon density of states from given force constants (14 atoms): 5 s on 4 vCPUs (Intel Xeon).", "Together these used 7.5 vCPU-hours."]}}